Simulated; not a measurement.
{"material": "amorphous La₂Si₂O₇", "defect": "Si vacancy", "method": "These results are calculated by density functional theory, in the hybrid HSE06 unless a key names another functional. The film is modelled by 6 periodic cells, with no surface, which were chosen from 8 for a low energy, a wide gap and few dangling bonds. First the learned potential PET-MAD-S 1.6 quenched them from the melt at about 70 K/ps, with springs to keep hot anions from pairing. r²SCAN then aged each by keeping whichever of over 100 local disturbances lowered it, and r²SCAN+rVV10 relaxed it to zero stress. Plain r²SCAN then relaxed its atoms once more. Each site is a random Si atom of a cell. The film only relaxes about the defect, and isn't melted or annealed with it. The search can move the defect by a bond or more, and to another place at each charge. Our plane-wave PAW DFT code relaxed each charge at fixed volume and spin, first in r²SCAN (500 eV) from distorted starts and from the neighbouring charges' structures, and then in HSE06 (450 eV) from the best of those, at Γ. Spin–orbit coupling and zero-point motion are left out. Charged cells have Kumagai and Oba's correction, and vertical levels that of Gake et al., both in our own code, with the film's dielectric constants from perturbation theory in r²SCAN, at Γ in one to three of its cells.", "known_error": "In our tests, mostly on vacancies, H and main-group guests in oxides and nitrides, a site's thermodynamic level in HSE06 moved by 0.05 eV in VASP at the same structures (root mean square), by 0.2 in a cell four times as large, and by 0.2 with 60% more starts, which moved a mean of six sites by 0.1. Most hardly moved, and a few by 1 eV or more. Those starts moved HSE06's vertical levels by 0.4 eV, and formation energies in both HSE06 and r²SCAN by 0.2, apart from two sites in Si₃N₄. Where we compared them, HSE06's gaps of such cells lay from about 1.5 eV under measured ones (SiO₂ and AlN) to about 1 over (Nb₂O₅), so whether a level near an edge is in a real film's gap isn't settled.", "check_against_measurements": "In HSE06, eleven vertical levels in amorphous oxides were 0.9 eV from measured absorption, photoemission and detrapping energies (root mean square), which misses our bar of 0.6, though an absorption also has the attraction that these leave out. The error in a change was 1.2 eV, against 2.1 for predicting none. HSE06's thermodynamic levels in two silicate glasses failed against redox potentials in melts: under 80% of pairs were in order, and changes were worse than predicting none. A melt compensates each charge and these cells don't, and the errors follow the defect's charge, by about 1 eV for each unit.", "definitions": "A level is the Fermi level at which two relaxed charges are equal in energy, whatever barrier lies between them. A vertical level keeps the atoms of its first charge, and has no attraction between electron and hole. Each method's edges are its own highest filled and lowest empty levels of the same cell with nothing added. They can be tail states, and they and the film's own traps can lie on the miscoordinated atoms that a fast quench leaves. U is the level at which a charge gains an electron less that at which it loses one. It is given only at sites where every carrier is on or beside the defect, so its mean needn't be the difference of the mean levels. A carrier counts as spread if under about half of it lies in a sphere of 15 atoms' volume. So small a cell can't hold a shallow, hydrogen-like state. A state with no unpaired electron is spin-restricted. Each method has its own state of each charge, which is the lowest that it found, except that one with a spread carrier has to be 0.7 eV lower to count, and one with a carrier trapped elsewhere 0.5 eV. Charges that weren't tried can be lower, as the film itself can trap further carriers. A bond is any contact within 0.45 Å of the covalent radii's sum that no third atom bridges at over 80°. Formation energies have the Fermi level at the method's own valence edge, and exchange atoms with Si. They leave out what the glass itself gained, where undoing the defect shows a gain. An atom's spin or share is that in its Voronoi cell.", "charges_tried": ["−2", "−3", "−4"], "site": "2 of 6", "place_angstrom": [-0.56, 5.61, 12.13], "bonds_of_the_Si_that_was_there_in_r2scan": "O at 1.60, O at 1.60, O at 1.63, O at 1.66 Å", "the_host_cells_atoms_by_number_of_bonds_in_r2scan": {"La": {"6": 3, "7": 6, "8": 11}, "O": {"2": 3, "3": 46, "4": 21}, "Si": {"4": 20}}, "structure_before_relaxing_made_from_the_r2scan_host": {"lattice_angstrom": [[11.827, -0.189, -0.436], [-0.199, 11.083, 0.387], [-0.418, 0.364, 11.994]], "positions_angstrom": {"La1": [1.03, 6.84, 3.81], "La2": [10.43, 5.67, 6.01], "La3": [8.43, 5.66, 9.57], "La4": [3.99, 1.27, 1.88], "La5": [2.91, 9.39, 6.31], "La6": [5.82, 4.3, 0.14], "La7": [7.05, 10.59, 5.03], "La8": [8.84, 6.11, 2.24], "La9": [1.8, 6.75, 9.69], "La10": [2.69, 10.22, 9.88], "La11": [7.77, 9.98, 1.3], "La12": [11.55, 1.12, 1.29], "La13": [2.99, 3.25, 8.86], "La14": [9.23, 2.0, 6.92], "La15": [5.1, 6.84, 8.0], "La16": [2.03, 3.06, 4.61], "La17": [10.99, 10.38, 5.57], "La18": [5.8, 3.87, 4.61], "La19": [10.89, 8.59, 11.68], "La20": [8.29, 9.49, 8.28], "O21": [2.77, 7.09, 5.68], "O22": [8.95, 10.99, 6.29], "O23": [1.11, 5.15, 5.8], "O24": [4.07, 0.0, 7.26], "O25": [2.17, 2.31, 6.85], "O26": [2.13, 4.99, 2.81], "O27": [11.23, 2.18, 9.66], "O28": [1.05, 8.43, 1.99], "O29": [6.11, 4.75, 8.75], "O30": [0.45, 8.97, 9.79], "O31": [10.27, 4.05, 8.0], "O32": [6.45, 2.63, 1.75], "O33": [5.21, 0.39, 9.42], "O34": [1.73, 1.18, 9.04], "O35": [5.89, 10.26, 2.7], "O36": [4.79, 6.58, 1.01], "O37": [1.58, 9.41, 4.34], "O38": [9.56, 0.3, 8.83], "O39": [3.09, 4.09, 12.76], "O40": [-0.1, 6.92, 8.24], "O41": [9.83, 8.36, 1.66], "O42": [7.16, 8.4, 6.33], "O43": [2.78, 8.4, 11.36], "O44": [4.95, 7.71, 3.37], "O45": [5.21, 2.36, 7.78], "O46": [7.23, 3.42, 6.64], "O47": [10.95, 10.37, 3.06], "O48": [11.35, 2.41, 3.29], "O49": [6.78, 0.2, 7.2], "O50": [1.0, 4.36, 9.55], "O51": [6.89, 7.72, 9.32], "O52": [4.47, 0.16, -0.29], "O53": [9.88, 7.75, 9.54], "O54": [4.22, 6.35, 10.51], "O55": [8.41, 6.4, 4.69], "O56": [9.17, 1.73, 11.07], "O57": [7.08, 7.73, 1.85], "O58": [10.85, 7.92, 4.13], "O59": [8.65, 9.45, 3.68], "O60": [6.31, 5.38, 2.65], "O61": [6.08, 6.04, 5.99], "O62": [8.91, 3.49, 2.67], "O63": [4.16, 2.32, 3.9], "O64": [11.52, 1.29, 6.61], "O65": [6.67, 1.3, 11.32], "O66": [3.29, 8.36, 8.47], "O67": [7.57, 3.89, 11.29], "O68": [4.69, 9.82, 4.89], "O69": [1.9, 2.44, 2.27], "O70": [10.53, 5.81, 0.51], "O71": [3.0, 5.49, 7.84], "O72": [7.98, 9.22, 11.2], "O73": [10.54, 4.64, 10.42], "O74": [7.57, 2.56, 9.08], "O75": [4.69, 2.82, 10.55], "O76": [8.45, 6.34, 7.27], "O77": [5.42, 8.64, 11.3], "O78": [10.81, 5.09, 3.42], "O79": [3.41, 9.66, 2.52], "O80": [0.43, 6.75, 11.61], "O81": [10.78, 11.03, 11.55], "O82": [7.37, 1.86, 4.06], "O83": [1.22, 10.73, 7.26], "O84": [10.42, 8.93, 7.3], "O85": [7.2, 6.57, 11.58], "O86": [9.87, 3.5, 5.2], "O87": [1.48, 11.13, 2.13], "O88": [0.69, 4.02, 0.8], "O89": [3.65, 4.54, 5.53], "O90": [8.69, 1.0, 1.83], "Si91": [10.1, 8.98, 3.14], "Si92": [1.76, 9.68, 2.75], "Si93": [4.15, 7.63, 11.54], "Si94": [7.51, 6.82, 5.98], "Si95": [6.5, 3.36, 8.05], "Si96": [2.63, 5.58, 6.24], "Si97": [6.91, 8.04, 10.94], "Si98": [1.21, 1.16, 7.49], "Si99": [10.27, 0.93, 10.11], "Si100": [11.28, 3.74, 9.22], "Si101": [10.29, 3.56, 3.65], "Si102": [7.83, 2.18, 2.52], "Si103": [4.75, 9.32, 3.36], "Si104": [7.74, 2.42, 10.74], "Si105": [2.14, 3.92, 1.61], "Si106": [5.8, 6.87, 2.28], "Si107": [11.1, 8.06, 8.48], "Si108": [5.38, 0.68, 7.8], "Si109": [5.1, 1.28, 10.8]}}, "gap_in_hse06_ev": 5.89, "gap_in_r2scan_ev": 4.62, "levels": [{"charges": "−2/−3", "above_valence_edge_in_hse06_ev": 3.07, "below_conduction_edge_in_hse06_ev": 2.82, "above_valence_edge_in_r2scan_ev": 2.11}, {"charges": "−3/−4", "above_valence_edge_in_hse06_ev": 2.64, "below_conduction_edge_in_hse06_ev": 3.25, "above_valence_edge_in_r2scan_ev": 1.85}, {"charges": "−2/−4", "above_valence_edge_in_hse06_ev": 2.85, "below_conduction_edge_in_hse06_ev": 3.04, "above_valence_edge_in_r2scan_ev": 1.98}], "vertical_levels": [{"from_charge": "−3", "to_charge": "−4", "above_valence_edge_in_hse06_ev": 4.55, "below_conduction_edge_in_hse06_ev": 1.34}, {"from_charge": "−4", "to_charge": "−3", "above_valence_edge_in_hse06_ev": 0.99, "below_conduction_edge_in_hse06_ev": 4.91}], "u_by_charge_in_hse06_ev": {"−3": -0.43}, "states_in_hse06": [{"charge": "−2", "unpaired_electrons": 0, "carriers": "on or beside the defect", "lowest_of_the_charges_tried_at_fermi_levels": "below 2.85 eV", "formation_energy_in_r2scan_ev": 12.35, "correction_included_in_hse06_ev": 0.65, "new_bonds_between_anions": ["O70–O80 at 1.45 Å"], "other_minima": [{"uncorrected_energy_over_this_in_hse06_ev": 0.7, "unpaired_electrons": 0}], "unpaired_electrons_tried_in_either_method": [0, 2], "starts": {"HSE06": 2, "r²SCAN": 22}, "largest_force_ev_per_angstrom": 0.019, "relaxed_positions_of_atoms_that_moved_over_0.15_angstrom": {"La1": [0.71, 6.7, 3.23], "La2": [10.58, 5.69, 6.08], "La4": [4.32, 1.38, 1.9], "La6": [5.9, 4.2, 0.01], "La8": [8.72, 6.45, 2.59], "La9": [0.9, 6.24, 10.8], "La10": [2.45, 9.98, 9.95], "La11": [7.33, 10.16, 1.14], "La12": [11.39, 0.91, 1.39], "La14": [9.31, 2.0, 6.79], "La15": [4.81, 6.78, 8.05], "La16": [2.07, 2.81, 4.49], "La17": [11.17, 10.29, 5.77], "La19": [10.47, 9.15, 11.57], "O21": [3.33, 7.15, 6.1], "O23": [1.13, 5.65, 5.61], "O24": [4.58, 0.18, 6.56], "O26": [1.97, 4.74, 2.73], "O27": [10.87, 2.18, 9.1], "O28": [1.39, 8.73, 4.43], "O30": [0.29, 8.9, 10.03], "O31": [10.25, 4.11, 7.7], "O33": [4.84, 0.36, 9.24], "O35": [5.66, 10.47, 2.82], "O36": [4.79, 6.31, 0.86], "O37": [1.38, 11.33, 4.65], "O38": [9.83, -0.23, 9.2], "O39": [3.51, 3.97, 13.16], "O40": [-0.14, 6.74, 8.59], "O41": [9.69, 9.67, 1.4], "O43": [2.53, 8.04, 11.44], "O44": [4.52, 7.91, 2.8], "O45": [5.33, 2.38, 7.89], "O47": [10.48, 10.7, 3.63], "O48": [11.39, 2.64, 3.02], "O49": [7.0, 0.26, 7.53], "O50": [0.89, 4.23, 9.35], "O52": [4.95, -0.1, -0.16], "O54": [3.94, 6.02, 10.43], "O55": [8.45, 6.38, 4.83], "O57": [6.88, 7.82, 1.66], "O58": [10.41, 8.0, 3.41], "O59": [8.18, 9.41, 3.45], "O60": [6.24, 5.66, 2.87], "O61": [6.14, 6.04, 6.13], "O64": [11.63, 1.16, 6.63], "O65": [6.74, 1.24, 10.85], "O66": [3.49, 8.72, 8.49], "O68": [4.91, 9.34, 4.96], "O69": [1.95, 2.21, 1.98], "O70": [10.8, 6.7, 0.88], "O71": [3.0, 5.23, 7.67], "O72": [7.69, 9.19, 11.2], "O73": [10.54, 4.69, 10.21], "O74": [7.84, 2.69, 8.93], "O75": [4.55, 2.67, 10.68], "O77": [5.13, 8.38, 11.07], "O78": [10.67, 5.22, 3.42], "O79": [3.16, 10.16, 3.11], "O80": [-0.09, 7.46, 12.82], "O81": [11.25, 11.49, 11.52], "O83": [1.4, 10.63, 7.65], "O84": [10.5, 8.68, 7.3], "O85": [7.09, 6.51, 11.49], "O86": [10.02, 3.47, 5.13], "O87": [0.68, 10.19, 2.25], "O88": [1.58, 4.19, 0.16], "O89": [3.54, 4.61, 5.23], "O90": [8.65, 1.09, 1.68], "Si91": [9.73, 9.42, 3.01], "Si92": [1.54, 10.12, 3.58], "Si93": [3.94, 7.31, 11.4], "Si94": [7.55, 6.82, 6.13], "Si96": [2.69, 5.68, 6.12], "Si97": [6.72, 7.96, 10.85], "Si98": [1.32, 1.14, 7.6], "Si99": [10.42, 0.97, 10.05], "Si100": [11.14, 3.79, 9.01], "Si103": [4.58, 9.41, 3.41], "Si104": [7.87, 2.4, 10.56], "Si105": [2.33, 3.75, 1.49], "Si106": [5.62, 6.94, 2.12], "Si107": [11.07, 7.95, 8.61], "Si109": [5.1, 1.16, 10.66]}}, {"charge": "−3", "unpaired_electrons": 1, "carriers": "on or beside the defect", "formation_energy_in_r2scan_ev": 14.46, "correction_included_in_hse06_ev": 1.34, "atoms_with_most_spin": [{"atom": "O70", "spin": 0.89, "from_where_the_vacancy_was_made_angstrom": 2.5, "bonds": "La at 2.48, La at 2.55, La at 2.77 Å"}], "other_minima": [{"uncorrected_energy_over_this_in_hse06_ev": 1.16, "unpaired_electrons": 1}], "unpaired_electrons_tried_in_either_method": [1], "starts": {"HSE06": 3, "r²SCAN": 19}, "largest_force_ev_per_angstrom": 0.037, "relaxed_positions_of_atoms_that_moved_over_0.15_angstrom": {"La1": [0.79, 6.61, 3.18], "La2": [10.66, 5.54, 6.18], "La3": [8.49, 5.72, 9.79], "La4": [4.31, 1.29, 1.95], "La6": [5.86, 4.19, 0.03], "La7": [7.11, 10.45, 5.05], "La8": [8.63, 6.31, 2.57], "La9": [0.83, 6.28, 10.96], "La10": [2.46, 9.95, 9.92], "La11": [7.28, 10.11, 1.12], "La12": [11.36, 0.81, 1.3], "La13": [2.96, 3.36, 8.97], "La15": [4.86, 6.76, 7.98], "La16": [2.04, 2.77, 4.5], "La17": [11.19, 10.33, 5.79], "La19": [10.54, 8.83, 11.83], "O21": [3.3, 7.12, 6.03], "O23": [1.16, 5.51, 5.64], "O24": [4.37, 0.21, 6.68], "O26": [1.97, 4.59, 2.73], "O27": [11.25, 2.21, 9.48], "O28": [1.23, 8.74, 4.5], "O30": [0.29, 8.9, 10.08], "O31": [10.35, 3.9, 7.76], "O33": [4.91, 0.33, 9.27], "O34": [1.88, 1.21, 9.17], "O35": [5.65, 10.35, 2.87], "O36": [4.69, 6.32, 0.87], "O37": [1.37, 11.33, 4.69], "O39": [3.51, 3.87, 13.17], "O40": [-0.19, 6.77, 8.63], "O41": [9.65, 9.82, 1.29], "O42": [7.46, 8.39, 6.36], "O43": [2.51, 8.04, 11.4], "O44": [4.48, 7.82, 2.93], "O45": [5.34, 2.39, 7.91], "O47": [10.56, 10.48, 3.58], "O48": [11.34, 2.51, 2.98], "O49": [6.91, 0.24, 7.39], "O50": [0.96, 4.38, 9.34], "O51": [6.77, 7.75, 9.19], "O52": [5.02, -0.1, -0.12], "O53": [9.75, 7.87, 9.66], "O54": [3.93, 5.99, 10.43], "O55": [8.66, 6.39, 4.92], "O57": [6.79, 7.79, 1.66], "O58": [10.49, 7.85, 2.75], "O59": [8.28, 9.16, 3.4], "O60": [6.18, 5.58, 2.84], "O61": [6.24, 6.05, 6.1], "O64": [11.63, 1.16, 6.71], "O65": [6.78, 1.24, 10.89], "O66": [3.47, 8.66, 8.44], "O68": [4.97, 9.3, 5.07], "O69": [1.95, 2.08, 1.96], "O70": [9.61, 6.35, 0.29], "O71": [3.12, 5.17, 7.61], "O72": [7.56, 9.24, 11.16], "O73": [10.56, 4.73, 10.22], "O74": [7.83, 2.71, 8.97], "O75": [4.58, 2.66, 10.69], "O76": [8.62, 6.27, 7.45], "O77": [5.03, 8.43, 11.04], "O78": [10.71, 5.13, 3.28], "O79": [3.15, 10.07, 3.28], "O80": [0.06, 7.35, 12.96], "O81": [11.04, 11.17, 11.41], "O83": [1.39, 10.63, 7.67], "O84": [10.51, 8.78, 7.36], "O85": [6.86, 6.54, 11.44], "O86": [10.06, 3.42, 5.12], "O87": [0.76, 10.21, 2.23], "O88": [1.59, 4.06, 0.13], "O89": [3.57, 4.58, 5.16], "Si91": [9.78, 9.3, 2.83], "Si92": [1.5, 10.1, 3.64], "Si93": [3.9, 7.3, 11.38], "Si94": [7.69, 6.77, 6.19], "Si96": [2.72, 5.61, 6.09], "Si97": [6.6, 8.01, 10.79], "Si98": [1.34, 1.15, 7.64], "Si99": [10.39, 0.98, 10.02], "Si103": [4.59, 9.33, 3.53], "Si104": [7.88, 2.42, 10.6], "Si105": [2.32, 3.63, 1.46], "Si106": [5.56, 6.89, 2.14], "Si107": [11.06, 8.0, 8.65], "Si109": [5.14, 1.16, 10.68]}}, {"charge": "−4", "unpaired_electrons": 0, "lowest_of_the_charges_tried_at_fermi_levels": "above 2.85 eV", "formation_energy_in_r2scan_ev": 16.31, "correction_included_in_hse06_ev": 2.21, "unpaired_electrons_tried_in_either_method": [0], "starts": {"HSE06": 2, "r²SCAN": 11}, "largest_force_ev_per_angstrom": 0.033, "relaxed_positions_of_atoms_that_moved_over_0.15_angstrom": {"La1": [0.84, 6.6, 3.22], "La2": [10.62, 5.55, 6.2], "La3": [8.52, 5.85, 10.02], "La4": [4.31, 1.28, 1.98], "La7": [7.13, 10.45, 5.07], "La8": [8.73, 6.23, 2.3], "La9": [0.87, 6.26, 11.0], "La10": [2.47, 9.94, 9.93], "La11": [7.28, 10.11, 1.14], "La12": [11.36, 0.79, 1.3], "La13": [2.99, 3.38, 8.97], "La15": [4.89, 6.77, 7.94], "La16": [2.06, 2.76, 4.53], "La17": [11.19, 10.34, 5.8], "La19": [10.53, 8.69, 11.93], "O21": [3.3, 7.12, 5.99], "O23": [1.17, 5.47, 5.65], "O24": [4.35, 0.21, 6.72], "O26": [1.99, 4.55, 2.79], "O28": [1.2, 8.76, 4.54], "O30": [0.33, 8.89, 10.08], "O31": [10.42, 3.86, 7.75], "O33": [4.93, 0.33, 9.3], "O34": [1.9, 1.21, 9.2], "O35": [5.65, 10.35, 2.9], "O36": [4.65, 6.36, 0.9], "O37": [1.39, 11.33, 4.73], "O39": [3.46, 3.85, 13.16], "O40": [-0.19, 6.76, 8.65], "O41": [9.65, 9.81, 1.3], "O42": [7.5, 8.4, 6.36], "O43": [2.46, 8.08, 11.44], "O44": [4.53, 7.8, 3.0], "O45": [5.34, 2.39, 7.93], "O47": [10.59, 10.45, 3.59], "O48": [11.33, 2.46, 3.01], "O49": [6.91, 0.24, 7.38], "O50": [0.98, 4.36, 9.4], "O51": [6.73, 7.8, 9.17], "O52": [5.02, -0.09, -0.09], "O53": [9.77, 7.92, 9.66], "O54": [3.77, 5.97, 10.5], "O55": [8.7, 6.39, 4.91], "O57": [6.79, 7.8, 1.64], "O58": [10.49, 7.84, 2.73], "O59": [8.28, 9.21, 3.42], "O60": [6.19, 5.54, 2.77], "O61": [6.27, 6.08, 6.08], "O64": [11.63, 1.16, 6.75], "O65": [6.78, 1.29, 10.93], "O66": [3.46, 8.64, 8.43], "O68": [4.99, 9.31, 5.12], "O69": [1.94, 2.05, 2.0], "O70": [9.58, 6.46, 0.25], "O71": [3.11, 5.22, 7.64], "O72": [7.44, 9.28, 11.14], "O73": [10.56, 4.73, 10.21], "O74": [7.81, 2.76, 9.0], "O75": [4.56, 2.66, 10.7], "O76": [8.62, 6.27, 7.48], "O77": [4.91, 8.46, 10.99], "O78": [10.75, 5.09, 3.25], "O79": [3.16, 10.04, 3.33], "O80": [0.26, 7.36, 13.04], "O81": [10.98, 11.13, 11.42], "O83": [1.39, 10.64, 7.69], "O84": [10.54, 8.78, 7.36], "O85": [6.61, 6.55, 11.38], "O86": [10.04, 3.42, 5.11], "O87": [0.79, 10.23, 2.25], "O88": [1.48, 4.03, 0.22], "O89": [3.61, 4.57, 5.21], "Si91": [9.77, 9.29, 2.85], "Si92": [1.5, 10.09, 3.67], "Si93": [3.83, 7.3, 11.41], "Si94": [7.74, 6.78, 6.18], "Si96": [2.73, 5.61, 6.09], "Si97": [6.48, 8.05, 10.77], "Si98": [1.35, 1.15, 7.67], "Si103": [4.61, 9.31, 3.57], "Si104": [7.88, 2.46, 10.63], "Si105": [2.28, 3.6, 1.5], "Si106": [5.58, 6.89, 2.14], "Si107": [11.08, 8.0, 8.66], "Si109": [5.14, 1.17, 10.7]}}]}